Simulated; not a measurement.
{"reaction": "TaF3(OH)2 → TaF3(OH) + OH", "what": "Loss of OH from trifluorodihydroxotantalum as a radical, in the gas", "ligands": {"OH": "hydroxo"}, "about": "Each species is calculated as one uncharged molecule in vacuum, in its lowest form found, whatever its form in a real solid, liquid or vapour. Molecules are chosen to fill series, and some have never been made.", "series": ["Loss of OH from Ta(OH)ₙF₅₋ₙ as a radical, in the gas"], "method": {"program": "The DFT code, in Gaussian basis sets, with all electrons and scalar relativity (X2C).", "structures": "Shapes, conformers and spins were searched with the learned potential OrbMol-v2. The lowest few of each spin were then relaxed in PBE0-D3(BJ), which also gave the harmonic vibrations. That used x2c-TZVPPall on C and H, and the energies' basis on other atoms.", "energies": "Single points on those structures, each with a search for lower electronic states, in x2c-TZVPPall (quadruple zeta from K on) with added diffuse functions, and with no counterpoise correction. Open shells are unrestricted, and so is a singlet where that lowers it. Each species has the spin that is lowest in ωB97M-V, which is the main method. ωB97M(2) is a double hybrid. Its second-order term can fail badly for a partly filled d shell, above all in the first row.", "CCSD(T)": "On restricted Hartree–Fock orbitals, in x2c-TZVPPall, plus MP2's change on going to x2c-QZVPPall with added diffuse functions. Hf to Hg instead have cc-pwCVTZ-PP and cc-pwCVQZ-PP, with core potentials. The valence is correlated, with any shells just under it, and the rest is frozen. It isn't extrapolated to a complete basis.", "thermal_terms": "An ideal gas at 1 bar, of rigid rotors with PBE0-D3(BJ)'s unscaled harmonic vibrations. The entropy of modes under about 100 cm⁻¹ is damped by Grimme's formula. Only one conformer counts, so entropies and free energies of floppy molecules are rough. All the methods share these terms, and the spin–orbit shift.", "charges_and_bond_orders": "Intrinsic charges and spin populations come from the DFT code's own form of intrinsic atomic orbitals, and bond orders are Wiberg–Mayer indices in similar orbitals.", "spin_orbit_coupling": "Its shift is that of self-consistent two-component PBE0, in a triple-zeta basis with spin–orbit core potentials on heavy atoms. A light degenerate radical has its first-order lowering instead, and a free F, Cl or Br atom has its hydride's shift plus that lowering (an atom's from the DFT code's built-in PBE atom)."}, "check_against_measurements": "This reaction counts as unchecked, as the check had too few cases like it. On 30 measured transition metals' bond enthalpies (nearly all to F, Cl or methyl, and none of them to Zr or Hf), ωB97M-V is off by a mean of 18 kJ/mol (4.8%), and passes the marks that were set beforehand.", "check_of_the_search": "Of 139 random reactions that were searched again, with 2.5 times the effort and other random starts, 0 of 263 species and 2 of 32 saddles came out over 4 kJ/mol lower. The largest fall in a barrier was 41 kJ/mol (13%). The reaction enthalpies moved by a mean of 0.1 kJ/mol (0.04%). That leaves out 1 whose repeat hadn't ended.", "products_less_reactants": {"enthalpy_at_298_K_kJ_per_mol": {"ωB97M-V": 475.7, "PBE0-D3(BJ)": 466.6, "r²SCAN-D4": 476.1, "ωB97M(2)": 483.1, "CCSD(T)": 485.3}, "agreement": "The 5 values agree on its sign. They span 19 kJ/mol, or 4% of ωB97M-V's.", "its_parts_kJ_per_mol": {"ωB97M-V electronic energy": 486.3, "spin–orbit shift": -1.9, "PBE0-D3(BJ) zero-point energy": -13.8, "heating to 298 K": 5.1}, "PBE0-D3(BJ)_entropy_at_298_K_J_per_mol_K": 163, "ωB97M-V_Gibbs_energy_at_1_bar_kJ_per_mol": {"298 K": 427, "500 K": 394, "700 K": 361}, "D3(BJ)_dispersion's_part_of_PBE0's_value_kJ_per_mol": 4.1}, "the_broken_bond_in_PBE0-D3(BJ)": {"ligand": "OH", "distances_Å": {"Ta–O": 1.88}, "bond_order": 1.02, "relaxed_force_constant_N_per_m": 391, "ligand's_intrinsic_charge_e": -0.34, "ligand's_Bader_charge_e": -0.56, "electronic_energy_to_part_the_unrelaxed_fragments_kJ_per_mol": 536, "their_relaxation_afterwards_kJ_per_mol": {"the rest": -58, "the ligand": 0}}, "ceilings_on_the_rate": {"method": "A rough ceiling, as no path was searched: the equilibrium constant, times the rate at which the two products would rejoin if every collision of hard spheres 5 Å across did so, and at most kT/h. A barrier to rejoining, a change of spin or the need to line up makes the real rate lower, perhaps by powers of ten. It's the forward rate alone, in the high-pressure limit, so a small molecule at a reactor's pressure can be far slower, and a surface far faster. The rates aren't checked against measurements, and an error of 10 kJ/mol changes one 8-fold at 300 °C. The methods share their entropies, whose error can be tenfold too, and isn't in the spread.", "200 °C": {"log10_of_the_rate_per_s": {"ωB97M-V": -34.0, "PBE0-D3(BJ)": -33.0, "r²SCAN-D4": -34.0, "ωB97M(2)": -34.8, "CCSD(T)": -35.1}, "spread_across_methods_in_powers_of_ten": 2.1, "in_ωB97M-V": {"set_by": "the products' parting", "ΔH_kJ_per_mol": 475, "log10_of_the_prefactor_of_exp(−ΔH/RT)_per_s": 18.5}}, "300 °C": {"log10_of_the_rate_per_s": {"ωB97M-V": -24.9, "PBE0-D3(BJ)": -24.0, "r²SCAN-D4": -24.9, "ωB97M(2)": -25.5, "CCSD(T)": -25.7}, "spread_across_methods_in_powers_of_ten": 1.7, "in_ωB97M-V": {"set_by": "the products' parting", "ΔH_kJ_per_mol": 475, "log10_of_the_prefactor_of_exp(−ΔH/RT)_per_s": 18.4}}, "400 °C": {"log10_of_the_rate_per_s": {"ωB97M-V": -18.5, "PBE0-D3(BJ)": -17.8, "r²SCAN-D4": -18.5, "ωB97M(2)": -19.0, "CCSD(T)": -19.2}, "spread_across_methods_in_powers_of_ten": 1.5, "in_ωB97M-V": {"set_by": "the products' parting", "ΔH_kJ_per_mol": 474, "log10_of_the_prefactor_of_exp(−ΔH/RT)_per_s": 18.3}}}, "species": [{"species": "TaF3(OH)2", "name": "trifluorodihydroxotantalum", "formula": "H2F3O2Ta", "spin": "singlet", "starts_relaxed": {"by the learned potential": 32, "by DFT, until clearly higher": 5}, "in_PBE0-D3(BJ)": {"bonds_to_the_centre": [{"ligand": "F", "count": 2, "distances_Å": {"Ta–F": 1.885}, "bond_order": 0.77, "relaxed_force_constant_N_per_m": 412, "ligand's_intrinsic_charge_e": -0.49}, {"ligand": "F", "count": 1, "distances_Å": {"Ta–F": 1.86}, "bond_order": 0.81, "relaxed_force_constant_N_per_m": 453, "ligand's_intrinsic_charge_e": -0.47}, {"ligand": "OH", "count": 2, "distances_Å": {"Ta–O": 1.88}, "bond_order": 1.02, "relaxed_force_constant_N_per_m": 391, "ligand's_intrinsic_charge_e": -0.34}], "angles_degrees": {"F–Ta–F": [90, 179], "F–Ta–O": [90, 91, 121], "O–Ta–O": [118]}, "centre's_charge_e": {"intrinsic": 2.13, "Bader": 3.17}, "dipole_moment_D": 1.85, "highest_filled_level_eV": -10.32, "orbital_gap_eV": 8.4, "zero_point_energy_kJ_per_mol": 86.8, "entropy_at_298_K_J_per_mol_K": 380, "strongest_harmonic_infrared_bands_[cm⁻¹,km/mol]": [[364, 175], [560, 236], [646, 388], [732, 125], [3916, 413]], "atoms_Å": "Ta 0.000 0.000 0.000; F 1.633 0.493 0.802; F -1.641 -0.507 -0.776; F -0.492 -0.869 1.569; O 0.942 -0.898 -1.357; H 0.537 -1.363 -2.091; O -0.429 1.808 -0.287; H 0.131 2.549 -0.053"}}, {"species": "TaF3(OH)", "name": "trifluoro(hydroxo)tantalum", "formula": "HF3OTa", "spin": "doublet", "⟨S²⟩_in_ωB97M-V": 0.751, "starts_relaxed": {"by the learned potential": 24, "by DFT, until clearly higher": 5}, "in_PBE0-D3(BJ)": {"bonds_to_the_centre": [{"ligand": "F", "count": 3, "distances_Å": {"Ta–F": 1.865}, "bond_order": 0.83, "relaxed_force_constant_N_per_m": 452, "ligand's_intrinsic_charge_e": -0.48}, {"ligand": "OH", "count": 1, "distances_Å": {"Ta–O": 1.867}, "bond_order": 1.08, "relaxed_force_constant_N_per_m": 439, "ligand's_intrinsic_charge_e": -0.33}], "angles_degrees": {"F–Ta–F": [95, 139], "F–Ta–O": [99, 141]}, "centre's_charge_e": {"intrinsic": 1.77, "Bader": 2.65}, "centre's_intrinsic_spin_population": 0.96, "dipole_moment_D": 2.75, "highest_filled_level_eV": -6.07, "orbital_gap_eV": 3.83, "zero_point_energy_kJ_per_mol": 50.5, "entropy_at_298_K_J_per_mol_K": 359, "strongest_harmonic_infrared_bands_[cm⁻¹,km/mol]": [[293, 128], [507, 171], [657, 88], [666, 202], [3972, 261]], "atoms_Å": "Ta 0.000 0.000 0.000; F -0.113 -1.161 -1.455; F -0.394 1.529 -0.996; F -1.021 0.511 1.475; O 1.416 -0.815 0.903; H 2.338 -0.702 1.124"}}, {"species": "OH", "name": "hydroxyl radical", "formula": "HO", "smiles": "[OH]", "spin": "doublet", "⟨S²⟩_in_ωB97M-V": 0.753}], "run_times": ["search over shapes, conformers and spins, with the learned potential OrbMol-v2, 3 runs (2 to 8 atoms): 14 to 59 s each on 4 vCPUs (AMD EPYC, Intel Xeon).", "PBE0-D3(BJ) relaxations and vibrations, in the DFT code, 3 runs (2 to 8 atoms): 5 to 1,505 s each on 4 vCPUs (AMD EPYC).", "single points in four functionals, with PBE0's charges and bond orders, in the DFT code, 3 runs (2 to 8 atoms): 8 to 152 s each on 4 vCPUs (AMD EPYC).", "PBE0 single points without and with spin–orbit coupling, in the DFT code, 3 runs (2 to 8 atoms): 4 to 43 s each on 4 vCPUs (AMD EPYC).", "CCSD(T) in a triple-zeta basis, and MP2 in a quadruple-zeta one, in the DFT code (8 atoms): 66 s on 16 vCPUs (AMD EPYC).", "CCSD(T) in a triple-zeta basis, and MP2 in a quadruple-zeta one, in the DFT code (6 atoms): 356 s on 8 vCPUs (AMD EPYC).", "CCSD(T) in a triple-zeta basis, and MP2 in a quadruple-zeta one, in the DFT code (2 atoms): 3 s on 4 vCPUs (AMD EPYC).", "PBE0-D3(BJ) single points of the two unrelaxed fragments, in the DFT code (6 atoms): 13 s on 4 vCPUs (AMD EPYC)."]}